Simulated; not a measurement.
{"formula": "TaB2", "space_group": "P6/mmm", "property": "the elastic constants, and the bulk, shear and Young's moduli", "method": {"name": "small strains, starting from the crystal as relaxed in rVV10", "program": "VASP 6.6.1", "run_in": "rVV10", "as_run": ["VASP strained the relaxed crystal, in rVV10."], "in_general": "The cell is strained slightly along each independent direction, its atoms are relaxed, and the elastic constants are read from the stresses, in the ground state's own method and magnetic order. The moduli are Hill's means for a dense polycrystal at 0 K. They say how a perfect crystal gives at first, and nothing of when it yields or breaks. Our DFT code, VASP or ABINIT gives the forces and stresses, and our own scripts fit the constants to them. Outside our DFT code they also relax the atoms, and they correct VASP's stress for its cutoff."}, "notes": ["VASP strained the relaxed crystal, in rVV10."], "values": {"bulk_modulus_in_GPa": 301, "shear_modulus_in_GPa": 191, "Young's_modulus_in_GPa": 474}, "structure": {"cell": {"a": 3.103, "c": 3.352}, "sites": [["Ta", "1a", 0, 0, 0], ["B", "2d", "1/3", "2/3", 0.5]], "relaxed_in": "rVV10", "starting_structure": "a measured one from the Crystallography Open Database"}, "notes_on_the_results": {"notes": ["Elastic constants in GPa (atoms relaxed under strains of about 2%, x along a and y in the plane of a and b): C₁₁ = 588, C₁₂ = 141, C₁₃ = 210, C₃₃ = 423, C₄₄ = 206.", "A polycrystal, by Hill's mean: bulk modulus 301 GPa, shear modulus 191 GPa, Young's modulus 474 GPa, Poisson's ratio 0.24."]}, "run_times": {"this_calculation": ["The learned potential PET-OMat, finite-difference Hessian to precondition DFT's relaxation, 4 runs (3 atoms): 1 to 7 s each on 4 vCPUs (AMD EPYC), summing to 15 s.", "VASP, rVV10 relaxation in a fixed cell for the elastic constants, 4 runs (3 atoms, 12,672 k-points): from 56 s (1 step) to 6.1 min (2 steps) on 16 vCPUs, summing to 13 min.", "Together these used 3.5 vCPU-hours."]}}